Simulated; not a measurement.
{"formula": "Nb2V3Ni", "space_group": "R-3m", "property": "electric field gradients and quadrupole couplings", "method": {"name": "r²SCAN", "program": "our DFT code", "known_error": "In our tests on 74 crystals, 83 quadrupole couplings of various elements lay typically 10% from the measured ones, and within 25% four times in five, though small ones can be far off."}, "notes": ["The gradients are for atoms at rest. Vzz is the tensor's principal value of largest size. A coupling is the size of eQVzz/h, for the isotope's tabulated quadrupole moment Q (Stone, IAEA, INDC(NDS)-0833, 2021).", "The gradient at Ni is less sure than the known error says. In our repeats of gradients over 0.3 × 10²¹ V/m² that passed our other checks, our DFT code's and VASP's sizes differed by over a quarter at 17 of 48 sites of Ni and 12 of 44 of Ir, against 4% of all others."], "caution": "Some of these results are doubtful; see the notes after them.", "structure": {"cell": {"a": 4.909, "c": 12.487}, "sites": [["Nb", "6c", 0, 0, 0.3719], ["V", "9d", 0.5, 0, 0.5], ["Ni", "3a", 0, 0, 0]], "relaxed_in": "r²SCAN", "starting_structure": "a calculated one from the Alexandria database"}, "values": {"sites": {"Nb": {"Vzz_1e21_V_per_m2": -2.69, "asymmetry": 0.0, "Vzz_axis": "along c (towards a neighbouring Nb)", "isotope": "93Nb", "quadrupole_coupling_size_MHz": 20.8, "highest_NQR_line_MHz": 3.47}, "V": {"Vzz_1e21_V_per_m2": -2.96, "asymmetry": 0.49, "isotope": "51V", "quadrupole_coupling_size_MHz": 3.72, "highest_NQR_line_MHz": 0.778}, "Ni": {"Vzz_1e21_V_per_m2": 0.38, "asymmetry": 0.0, "isotope": "61Ni", "quadrupole_coupling_size_MHz": 1.49, "highest_NQR_line_MHz": 0.746}}}, "ground_state": {"method": "r²SCAN", "program": "our DFT code", "energy_above_hull_meV_per_atom": 42, "magnetic_order": "none"}, "notes_on_the_results": {"notes": ["By Löwdin's projections, Nb's d orbitals hold 4.38 electrons, and dxy + dx²−y² − (dxz + dyz)/2 − dz² is −0.04, with z along the axis of Vzz. These counts move charge from anions to cations, so they compare only between sites with like neighbours, and to about 0.03 electron. A positive imbalance makes Vzz more positive, but uneven p orbitals, which aren't counted, often outweigh it.", "At V and Ni, a coarser mesh of k-points may change the gradient by up to a quarter, or by 0.04 × 10²¹ V/m² where it is small.", "The remaining notes are on the crystal's structure and ground state.", "Another structure of this formula, one built by analogy with a form of Nb₂Mn₃Ni, in space group P6_3/mmc, lies 20 meV per atom below the crystal."]}, "run_times": {"this_property": ["Our DFT code, r²SCAN single point with electric field gradients (6 atoms, 17×17×17 k-mesh): 10 s on 16 vCPUs (AMD EPYC).", "Our DFT code, r²SCAN single point with electric field gradients (6 atoms, 13×13×13 k-mesh): 16 s on 4 vCPUs (Intel Xeon).", "Our DFT code, r²SCAN single point (6 atoms, 1,024 k-points): 19 s on 4 vCPUs (Intel Xeon).", "Together these used 5.0 vCPU-minutes."]}}